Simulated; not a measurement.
{"material": "amorphous Ti₀.₆La₀.₄O₁.₈ on GaN", "family": "amorphous insulators on GaN and silicon carbide", "design": {"channel": "GaN", "host": "Ti", "guest": "La", "share": 0.4, "nitrogen": 0}, "what": "one periodic stack of amorphous Ti₀.₆La₀.₄O₁.₈ and GaN(0001), with two interfaces", "formula": "Ga120La14Ti21H18N120O72", "method": "Quenched from the melt with the learned potential PET-MAD, and partly relaxed in r²SCAN with the channel's inner planes held. The barriers use this stack's line-up, HSE06 edges for the channel, and dielectric-dependent PBE0 edges for the vibrating glass. The channel is two mirrored halves, whose backs are capped with hydrogen and face each other across a gap.", "check_against_measurements": {"summary": "Barriers for holes were compared with 18 photoemission values from three groups, mostly of simple oxides on GaN. A change of insulator within one group's values was 0.63 eV off, against 1.03 eV for predicting no change, but among the metal oxides alone it was hardly better than predicting no change. Barriers for electrons failed the same check (1.6 eV off, no better than no change), and oxynitrides, the interface's own dipole and the other properties are unchecked.", "properties": {"barrier for holes": {"bar": "missed, with an error in a change of 0.63 eV, where 0.5 was allowed and predicting no change gives 1.03", "least_change_taken_as_resolved": "0.65 eV"}}, "failed": {"barrier for electrons": "an error in a change of 1.63 eV, against a bar of 0.50 and 1.60 for predicting no change"}}, "known_limit": "Against 12 measured cases on GaN and SiC, ten of this method's conduction edges were within about 0.8 eV, as often high as low. MgO's was about 3 eV too low, and that of an oxide of Al and Ti 1.5 eV too high. So a change in the barrier for electrons between insulators was no better than predicting none.", "caveats": ["By our own rule, a cell is partly crystallised if its cations' strongest Bragg peak is over half a perfect crystal's. Glassy ones have 0.15 to 0.4 of it, and some lie between.", "The hybrid's gaps of these glasses can miss those of real films by about 2 eV either way. Silica's is 9.9 eV against a measured 8.9 (Afanas'ev and Stesmans, 2000), and MgO's barriers on GaN are 2.3 eV for holes and 0.1 for electrons, against a measured 1.2 and 2.8 (Supardan and colleagues, 2019)."], "against_photoemission": "This very pair wasn't compared. In the check's TiO₂ on GaN, the insulator's conduction edge over the channel's valence edge is 0.53 eV above one group's measured value, and the barrier for holes is 0.34 eV above one group's measured value. This design may miss by another amount.", "quench_ps": 13.8, "partly_crystallised": false, "strongest_bragg_peak_of_the_cations": 0.227, "barriers_ev": {"electrons": 1.019, "holes": 0.86}, "r2scan_gap_at_one_k_point_ev": 2.313, "largest_force_left_ev_angstrom": 0.045, "structure_from_learned_potential": {"lattice_angstrom": [[9.567, 5.524, 0.0], [-9.567, 5.524, 0.0], [0.0, 0.0, 44.807]], "sites_fractional": [["Ga", 0.9999, 0.4986, 0.6264], ["Ga", 0.1627, 0.8324, 0.6274], ["Ga", 0.0031, 0.0025, 0.626], ["Ga", 0.163, 0.3313, 0.625], ["Ga", 0.3326, 0.6668, 0.6267], ["Ga", 0.3345, 0.1696, 0.6259], ["Ga", 0.5041, 0.5022, 0.6225], ["Ga", 0.6646, 0.834, 0.6237], ["Ga", 0.4966, 0.9986, 0.6258], ["Ga", 0.6625, 0.333, 0.6251], ["Ga", 0.8353, 0.6683, 0.626], ["Ga", 0.8308, 0.1684, 0.6257], ["N", 0.1653, 0.6663, 0.6124], ["N", 0.3293, 0.9998, 0.6128], ["N", 0.1687, 0.1688, 0.6109], ["N", 0.3326, 0.5004, 0.6127], ["N", 0.4966, 0.832, 0.6112], ["N", 0.4986, 0.3321, 0.6104], ["N", 0.6717, 0.6711, 0.6102], ["N", 0.8347, 0.0025, 0.6125], ["N", 0.6619, 0.1651, 0.6114], ["N", 0.8329, 0.5005, 0.6123], ["N", 0.0001, 0.8345, 0.612], ["N", 0.9984, 0.333, 0.6113], ["Ga", 0.1664, 0.6667, 0.5686], ["Ga", 0.3325, 0.9998, 0.5687], ["Ga", 0.1673, 0.167, 0.5679], ["Ga", 0.3328, 0.5003, 0.5682], ["Ga", 0.4991, 0.833, 0.5679], ["Ga", 0.4997, 0.3323, 0.5674], ["Ga", 0.6683, 0.6677, 0.5673], ["Ga", 0.8342, 0.0008, 0.5683], ["Ga", 0.6659, 0.1662, 0.5681], ["Ga", 0.8335, 0.5002, 0.5684], ["Ga", 0.0003, 0.8335, 0.5683], ["Ga", 0.9996, 0.3334, 0.5679], ["N", 0.0, 0.5, 0.5539], ["N", 0.1667, 0.8333, 0.5539], ["N", 0.0, 0.0, 0.5539], ["N", 0.1667, 0.3333, 0.5539], ["N", 0.3333, 0.6667, 0.5539], ["N", 0.3333, 0.1667, 0.5539], ["N", 0.5, 0.5, 0.5539], ["N", 0.6667, 0.8333, 0.5539], ["N", 0.5, 0.0, 0.5539], ["N", 0.6667, 0.3333, 0.5539], ["N", 0.8333, 0.6667, 0.5539], ["N", 0.8333, 0.1667, 0.5539], ["Ga", 0.0, 0.5, 0.5103], ["Ga", 0.1667, 0.8333, 0.5103], ["Ga", 0.0, 0.0, 0.5103], ["Ga", 0.1667, 0.3333, 0.5103], ["Ga", 0.3333, 0.6667, 0.5103], ["Ga", 0.3333, 0.1667, 0.5103], ["Ga", 0.5, 0.5, 0.5103], ["Ga", 0.6667, 0.8333, 0.5103], ["Ga", 0.5, 0.0, 0.5103], ["Ga", 0.6667, 0.3333, 0.5103], ["Ga", 0.8333, 0.6667, 0.5103], ["Ga", 0.8333, 0.1667, 0.5103], ["N", 0.1667, 0.6667, 0.496], ["N", 0.3333, 1.0, 0.496], ["N", 0.1667, 0.1667, 0.496], ["N", 0.3333, 0.5, 0.496], ["N", 0.5, 0.8333, 0.496], ["N", 0.5, 0.3333, 0.496], ["N", 0.6667, 0.6667, 0.496], ["N", 0.8333, 1.0, 0.496], ["N", 0.6667, 0.1667, 0.496], ["N", 0.8333, 0.5, 0.496], ["N", 0.0, 0.8333, 0.496], ["N", 1.0, 0.3333, 0.496], ["Ga", 0.1667, 0.6667, 0.4523], ["Ga", 0.3333, 1.0, 0.4523], ["Ga", 0.1667, 0.1667, 0.4523], ["Ga", 0.3333, 0.5, 0.4523], ["Ga", 0.5, 0.8333, 0.4523], ["Ga", 0.5, 0.3333, 0.4523], ["Ga", 0.6667, 0.6667, 0.4523], ["Ga", 0.8333, 1.0, 0.4523], ["Ga", 0.6667, 0.1667, 0.4523], ["Ga", 0.8333, 0.5, 0.4523], ["Ga", 0.0, 0.8333, 0.4523], ["Ga", 1.0, 0.3333, 0.4523], ["N", 0.0, 0.5, 0.438], ["N", 0.1667, 0.8333, 0.438], ["N", 0.0, 0.0, 0.438], ["N", 0.1667, 0.3333, 0.438], ["N", 0.3333, 0.6667, 0.438], ["N", 0.3333, 0.1667, 0.438], ["N", 0.5, 0.5, 0.438], ["N", 0.6667, 0.8333, 0.438], ["N", 0.5, 0.0, 0.438], ["N", 0.6667, 0.3333, 0.438], ["N", 0.8333, 0.6667, 0.438], ["N", 0.8333, 0.1667, 0.438], ["Ga", 0.0, 0.5, 0.3943], ["Ga", 0.1667, 0.8333, 0.3943], ["Ga", 0.0, 0.0, 0.3943], ["Ga", 0.1667, 0.3333, 0.3943], ["Ga", 0.3333, 0.6667, 0.3943], ["Ga", 0.3333, 0.1667, 0.3943], ["Ga", 0.5, 0.5, 0.3943], ["Ga", 0.6667, 0.8333, 0.3943], ["Ga", 0.5, 0.0, 0.3943], ["Ga", 0.6667, 0.3333, 0.3943], ["Ga", 0.8333, 0.6667, 0.3943], ["Ga", 0.8333, 0.1667, 0.3943], ["N", 0.1667, 0.6667, 0.38], ["N", 0.3333, 1.0, 0.38], ["N", 0.1667, 0.1667, 0.38], ["N", 0.3333, 0.5, 0.38], ["N", 0.5, 0.8333, 0.38], ["N", 0.5, 0.3333, 0.38], ["N", 0.6667, 0.6667, 0.38], ["N", 0.8333, 1.0, 0.38], ["N", 0.6667, 0.1667, 0.38], ["N", 0.8333, 0.5, 0.38], ["N", 0.0, 0.8333, 0.38], ["N", 1.0, 0.3333, 0.38], ["H", 0.3333, 1.0, 0.3573], ["H", 0.1667, 0.1667, 0.3573], ["H", 0.3333, 0.5, 0.3573], ["H", 0.5, 0.8333, 0.3573], ["H", 0.6667, 0.6667, 0.3573], ["H", 0.6667, 0.1667, 0.3573], ["H", 0.8333, 0.5, 0.3573], ["H", 0.0, 0.8333, 0.3573], ["H", 1.0, 0.3333, 0.3573], ["Ga", 0.9962, 0.4987, 0.9994], ["Ga", 0.1665, 0.8302, 0.002], ["Ga", 0.9978, 0.9944, 0.9991], ["Ga", 0.1607, 0.3291, 0.9997], ["Ga", 0.3316, 0.6628, 0.0005], ["Ga", 0.3315, 0.1631, 0.0014], ["Ga", 0.4951, 0.4938, 0.9989], ["Ga", 0.6651, 0.8281, 0.0025], ["Ga", 0.4959, 0.9989, 0.0027], ["Ga", 0.6633, 0.3276, 0.9971], ["Ga", 0.8294, 0.6632, 0.0027], ["Ga", 0.8186, 0.1493, 0.9973], ["N", 0.1645, 0.6611, 0.015], ["N", 0.3296, 0.9976, 0.0161], ["N", 0.1628, 0.1641, 0.0146], ["N", 0.3294, 0.495, 0.0134], ["N", 0.4983, 0.831, 0.0148], ["N", 0.5004, 0.3315, 0.0135], ["N", 0.6593, 0.659, 0.0155], ["N", 0.8328, 0.9957, 0.0144], ["N", 0.6646, 0.1643, 0.0142], ["N", 0.8273, 0.4935, 0.0139], ["N", 0.9992, 0.8303, 0.0148], ["N", 0.9892, 0.324, 0.0117], ["Ga", 0.1663, 0.6656, 0.0582], ["Ga", 0.3328, 0.0, 0.059], ["Ga", 0.166, 0.1664, 0.0578], ["Ga", 0.3331, 0.4991, 0.0576], ["Ga", 0.4997, 0.8329, 0.0584], ["Ga", 0.5011, 0.3337, 0.0574], ["Ga", 0.6653, 0.6652, 0.0585], ["Ga", 0.8343, 0.0007, 0.0579], ["Ga", 0.6676, 0.1675, 0.0577], ["Ga", 0.8322, 0.4982, 0.0576], ["Ga", 0.0003, 0.8338, 0.0582], ["Ga", 0.9981, 0.3317, 0.0567], ["N", 0.0, 0.5, 0.0722], ["N", 0.1667, 0.8333, 0.0722], ["N", 0.0, 0.0, 0.0722], ["N", 0.1667, 0.3333, 0.0722], ["N", 0.3333, 0.6667, 0.0722], ["N", 0.3333, 0.1667, 0.0722], ["N", 0.5, 0.5, 0.0722], ["N", 0.6667, 0.8333, 0.0722], ["N", 0.5, 0.0, 0.0722], ["N", 0.6667, 0.3333, 0.0722], ["N", 0.8333, 0.6667, 0.0722], ["N", 0.8333, 0.1667, 0.0722], ["Ga", 0.0, 0.5, 0.1159], ["Ga", 0.1667, 0.8333, 0.1159], ["Ga", 0.0, 0.0, 0.1159], ["Ga", 0.1667, 0.3333, 0.1159], ["Ga", 0.3333, 0.6667, 0.1159], ["Ga", 0.3333, 0.1667, 0.1159], ["Ga", 0.5, 0.5, 0.1159], ["Ga", 0.6667, 0.8333, 0.1159], ["Ga", 0.5, 0.0, 0.1159], ["Ga", 0.6667, 0.3333, 0.1159], ["Ga", 0.8333, 0.6667, 0.1159], ["Ga", 0.8333, 0.1667, 0.1159], ["N", 0.1667, 0.6667, 0.1302], ["N", 0.3333, 1.0, 0.1302], ["N", 0.1667, 0.1667, 0.1302], ["N", 0.3333, 0.5, 0.1302], ["N", 0.5, 0.8333, 0.1302], ["N", 0.5, 0.3333, 0.1302], ["N", 0.6667, 0.6667, 0.1302], ["N", 0.8333, 1.0, 0.1302], ["N", 0.6667, 0.1667, 0.1302], ["N", 0.8333, 0.5, 0.1302], ["N", 0.0, 0.8333, 0.1302], ["N", 1.0, 0.3333, 0.1302], ["Ga", 0.1667, 0.6667, 0.1739], ["Ga", 0.3333, 1.0, 0.1739], ["Ga", 0.1667, 0.1667, 0.1739], ["Ga", 0.3333, 0.5, 0.1739], ["Ga", 0.5, 0.8333, 0.1739], ["Ga", 0.5, 0.3333, 0.1739], ["Ga", 0.6667, 0.6667, 0.1739], ["Ga", 0.8333, 1.0, 0.1739], ["Ga", 0.6667, 0.1667, 0.1739], ["Ga", 0.8333, 0.5, 0.1739], ["Ga", 0.0, 0.8333, 0.1739], ["Ga", 1.0, 0.3333, 0.1739], ["N", 0.0, 0.5, 0.1882], ["N", 0.1667, 0.8333, 0.1882], ["N", 0.0, 0.0, 0.1882], ["N", 0.1667, 0.3333, 0.1882], ["N", 0.3333, 0.6667, 0.1882], ["N", 0.3333, 0.1667, 0.1882], ["N", 0.5, 0.5, 0.1882], ["N", 0.6667, 0.8333, 0.1882], ["N", 0.5, 0.0, 0.1882], ["N", 0.6667, 0.3333, 0.1882], ["N", 0.8333, 0.6667, 0.1882], ["N", 0.8333, 0.1667, 0.1882], ["Ga", 0.0, 0.5, 0.2319], ["Ga", 0.1667, 0.8333, 0.2319], ["Ga", 0.0, 0.0, 0.2319], ["Ga", 0.1667, 0.3333, 0.2319], ["Ga", 0.3333, 0.6667, 0.2319], ["Ga", 0.3333, 0.1667, 0.2319], ["Ga", 0.5, 0.5, 0.2319], ["Ga", 0.6667, 0.8333, 0.2319], ["Ga", 0.5, 0.0, 0.2319], ["Ga", 0.6667, 0.3333, 0.2319], ["Ga", 0.8333, 0.6667, 0.2319], ["Ga", 0.8333, 0.1667, 0.2319], ["N", 0.1667, 0.6667, 0.2461], ["N", 0.3333, 1.0, 0.2461], ["N", 0.1667, 0.1667, 0.2461], ["N", 0.3333, 0.5, 0.2461], ["N", 0.5, 0.8333, 0.2461], ["N", 0.5, 0.3333, 0.2461], ["N", 0.6667, 0.6667, 0.2461], ["N", 0.8333, 1.0, 0.2461], ["N", 0.6667, 0.1667, 0.2461], ["N", 0.8333, 0.5, 0.2461], ["N", 0.0, 0.8333, 0.2461], ["N", 1.0, 0.3333, 0.2461], ["H", 0.3333, 1.0, 0.2689], ["H", 0.1667, 0.1667, 0.2689], ["H", 0.3333, 0.5, 0.2689], ["H", 0.5, 0.8333, 0.2689], ["H", 0.6667, 0.6667, 0.2689], ["H", 0.6667, 0.1667, 0.2689], ["H", 0.8333, 0.5, 0.2689], ["H", 0.0, 0.8333, 0.2689], ["H", 1.0, 0.3333, 0.2689], ["O", 0.9205, 0.9649, 0.7695], ["Ti", 0.1777, 0.182, 0.6852], ["La", 0.2367, 0.0526, 0.8738], ["Ti", 0.494, 0.3752, 0.693], ["O", 0.1945, 0.6022, 0.8026], ["La", 0.9934, 0.6948, 0.9272], ["O", 0.3473, 0.6812, 0.9589], ["O", 0.1543, 0.8117, 0.669], ["O", 0.3255, 0.1724, 0.9609], ["O", 0.3608, 0.676, 0.8621], ["O", 0.7652, 0.8375, 0.7153], ["O", 0.2445, 0.839, 0.8547], ["O", 0.9267, 0.4938, 0.8958], ["O", 0.1445, 0.3127, 0.6667], ["Ti", 0.3608, 0.0942, 0.7864], ["O", 0.4624, 0.1498, 0.9038], ["O", 0.5603, 0.3391, 0.7258], ["O", 0.334, 0.3623, 0.7079], ["Ti", 0.9924, 0.6795, 0.6978], ["Ti", 0.7873, 0.5947, 0.8095], ["O", 0.3608, 0.4761, 0.8087], ["O", 0.8146, 0.9895, 0.9014], ["O", 0.6852, 0.8187, 0.9617], ["O", 0.7298, 0.2101, 0.9033], ["La", 0.7628, 0.0946, 0.8616], ["O", 0.7007, 0.0416, 0.8022], ["La", 0.8037, 0.7803, 0.8714], ["La", 0.3517, 0.4826, 0.9057], ["O", 0.9926, 0.314, 0.8421], ["O", 0.8475, 0.7798, 0.8137], ["O", 0.0205, 0.0078, 0.9581], ["O", 0.2456, 0.7641, 0.908], ["La", 0.445, 0.7498, 0.811], ["O", 0.5915, 0.4456, 0.8069], ["O", 0.1901, 0.8261, 0.9611], ["O", 0.6507, 0.7854, 0.7765], ["Ti", 0.7761, 0.9048, 0.8039], ["Ti", 0.6871, 0.6907, 0.6838], ["O", 0.4751, 0.9982, 0.9615], ["O", 0.1573, 0.3198, 0.9576], ["O", 0.6525, 0.2933, 0.9558], ["Ti", 0.4166, 0.3667, 0.8287], ["O", 0.9868, 0.4789, 0.6679], ["La", 0.0886, 0.5559, 0.8585], ["La", 0.6643, 0.9909, 0.703], ["O", 0.7686, 0.0982, 0.9558], ["O", 0.8076, 0.1806, 0.6661], ["Ti", 0.3248, 0.8194, 0.6877], ["O", 0.6468, 0.815, 0.6649], ["La", 0.7659, 0.3773, 0.7565], ["Ti", 0.807, 0.3371, 0.685], ["Ti", 0.3405, 0.8252, 0.9431], ["O", 0.8639, 0.504, 0.7116], ["Ti", 0.8223, 0.7916, 0.7488], ["Ti", 0.1184, 0.1089, 0.7627], ["La", 0.4874, 0.4757, 0.7592], ["O", 0.315, 0.2303, 0.7713], ["Ti", 0.3821, 0.8397, 0.8752], ["O", 0.9718, 0.7746, 0.7292], ["La", 0.9566, 0.3353, 0.9289], ["O", 0.0492, 0.0307, 0.6658], ["O", 0.3948, 0.156, 0.8246], ["O", 0.3069, 0.536, 0.7526], ["O", 0.1545, 0.6892, 0.716], ["O", 0.3733, 0.9265, 0.7917], ["O", 0.1478, 0.4464, 0.8957], ["O", 0.9225, 0.568, 0.7927], ["O", 0.1045, 0.1342, 0.7243], ["O", 0.5053, 0.5095, 0.9563], ["O", 0.7447, 0.6117, 0.7629], ["La", 0.1342, 0.7429, 0.769], ["O", 0.8237, 0.6754, 0.9621], ["O", 0.9934, 0.5116, 0.9588], ["O", 0.2154, 0.2095, 0.9065], ["O", 0.8104, 0.5746, 0.8489], ["O", 0.5163, 0.9657, 0.8467], ["O", 0.4335, 0.8594, 0.7195], ["O", 0.0917, 0.2474, 0.7863], ["O", 0.4722, 0.9653, 0.6665], ["O", 0.0386, 0.4367, 0.7536], ["O", 0.5543, 0.1818, 0.7776], ["O", 0.8485, 0.6881, 0.6687], ["O", 0.6075, 0.732, 0.911], ["Ti", 0.168, 0.4528, 0.7794], ["Ti", 0.6856, 0.9296, 0.9298], ["O", 0.6871, 0.2433, 0.8368], ["O", 0.5842, 0.5759, 0.7129], ["O", 0.5233, 0.9281, 0.9125], ["O", 0.7598, 0.2292, 0.7189], ["Ti", 0.5783, 0.0997, 0.8133], ["La", 0.1819, 0.4822, 0.7059], ["La", 0.6816, 0.3876, 0.8809], ["O", 0.3175, 0.6653, 0.669], ["O", 0.2238, 0.2329, 0.8429], ["O", 0.4783, 0.4296, 0.8652], ["O", 0.6636, 0.8343, 0.8374], ["Ti", 0.0652, 0.2148, 0.8276], ["O", 0.929, 0.0398, 0.8347], ["O", 0.5579, 0.5181, 0.6615], ["O", 0.3468, 0.2058, 0.6677], ["Ti", 0.1747, 0.1659, 0.9452], ["Ti", 0.6657, 0.65, 0.9408], ["Ti", 0.5768, 0.1408, 0.931], ["O", 0.0253, 0.8666, 0.8888], ["O", 0.6558, 0.3305, 0.667], ["O", 0.1678, 0.9722, 0.7727], ["O", 0.7389, 0.5961, 0.9089]]}, "structure_after_r2scan": {"lattice_angstrom": [[9.567, 5.524, 0.0], [-9.567, 5.524, 0.0], [0.0, 0.0, 44.807]], "sites_fractional": [["Ga", 0.0017, 0.5002, 0.6267], ["Ga", 0.1641, 0.8344, 0.6276], ["Ga", 0.0052, 0.005, 0.6265], ["Ga", 0.1645, 0.3334, 0.6256], ["Ga", 0.3336, 0.6686, 0.6269], ["Ga", 0.3364, 0.1721, 0.6262], ["Ga", 0.5048, 0.5049, 0.6233], ["Ga", 0.666, 0.8359, 0.624], ["Ga", 0.4976, 0.0001, 0.6259], ["Ga", 0.6641, 0.335, 0.6256], ["Ga", 0.8367, 0.6703, 0.6259], ["Ga", 0.8318, 0.1702, 0.6258], ["N", 0.1666, 0.6683, 0.6124], ["N", 0.3306, 0.0019, 0.6128], ["N", 0.1706, 0.1713, 0.6111], ["N", 0.3335, 0.5023, 0.6126], ["N", 0.4978, 0.8336, 0.6112], ["N", 0.5008, 0.3355, 0.6108], ["N", 0.6728, 0.6726, 0.6103], ["N", 0.8365, 0.0045, 0.6126], ["N", 0.6628, 0.1671, 0.6115], ["N", 0.8346, 0.5021, 0.6124], ["N", 0.0016, 0.8368, 0.612], ["N", 0.9999, 0.3345, 0.6114], ["Ga", 0.1665, 0.667, 0.5688], ["Ga", 0.3326, 0.0001, 0.5688], ["Ga", 0.1675, 0.1674, 0.5681], ["Ga", 0.3328, 0.5004, 0.5684], ["Ga", 0.4992, 0.8332, 0.568], ["Ga", 0.5, 0.3329, 0.5677], ["Ga", 0.6683, 0.6678, 0.5675], ["Ga", 0.8345, 0.0011, 0.5686], ["Ga", 0.6659, 0.1665, 0.5682], ["Ga", 0.8337, 0.5004, 0.5686], ["Ga", 0.0005, 0.834, 0.5685], ["Ga", 1.0, 0.3336, 0.5681], ["N", 0.0, 0.5, 0.5539], ["N", 0.1667, 0.8333, 0.5539], ["N", 0.0, 0.0, 0.5539], ["N", 0.1667, 0.3333, 0.5539], ["N", 0.3333, 0.6667, 0.5539], ["N", 0.3333, 0.1667, 0.5539], ["N", 0.5, 0.5, 0.5539], ["N", 0.6667, 0.8333, 0.5539], ["N", 0.5, 0.0, 0.5539], ["N", 0.6667, 0.3333, 0.5539], ["N", 0.8333, 0.6667, 0.5539], ["N", 0.8333, 0.1667, 0.5539], ["Ga", 0.0, 0.5, 0.5103], ["Ga", 0.1667, 0.8333, 0.5103], ["Ga", 0.0, 0.0, 0.5103], ["Ga", 0.1667, 0.3333, 0.5103], ["Ga", 0.3333, 0.6667, 0.5103], ["Ga", 0.3333, 0.1667, 0.5103], ["Ga", 0.5, 0.5, 0.5103], ["Ga", 0.6667, 0.8333, 0.5103], ["Ga", 0.5, 0.0, 0.5103], ["Ga", 0.6667, 0.3333, 0.5103], ["Ga", 0.8333, 0.6667, 0.5103], ["Ga", 0.8333, 0.1667, 0.5103], ["N", 0.1667, 0.6667, 0.496], ["N", 0.3333, 1.0, 0.496], ["N", 0.1667, 0.1667, 0.496], ["N", 0.3333, 0.5, 0.496], ["N", 0.5, 0.8333, 0.496], ["N", 0.5, 0.3333, 0.496], ["N", 0.6667, 0.6667, 0.496], ["N", 0.8333, 1.0, 0.496], ["N", 0.6667, 0.1667, 0.496], ["N", 0.8333, 0.5, 0.496], ["N", 0.0, 0.8333, 0.496], ["N", 1.0, 0.3333, 0.496], ["Ga", 0.1667, 0.6667, 0.4523], ["Ga", 0.3333, 1.0, 0.4523], ["Ga", 0.1667, 0.1667, 0.4523], ["Ga", 0.3333, 0.5, 0.4523], ["Ga", 0.5, 0.8333, 0.4523], ["Ga", 0.5, 0.3333, 0.4523], ["Ga", 0.6667, 0.6667, 0.4523], ["Ga", 0.8333, 1.0, 0.4523], ["Ga", 0.6667, 0.1667, 0.4523], ["Ga", 0.8333, 0.5, 0.4523], ["Ga", 0.0, 0.8333, 0.4523], ["Ga", 1.0, 0.3333, 0.4523], ["N", 0.0, 0.5, 0.438], ["N", 0.1667, 0.8333, 0.438], ["N", 0.0, 0.0, 0.438], ["N", 0.1667, 0.3333, 0.438], ["N", 0.3333, 0.6667, 0.438], ["N", 0.3333, 0.1667, 0.438], ["N", 0.5, 0.5, 0.438], ["N", 0.6667, 0.8333, 0.438], ["N", 0.5, 0.0, 0.438], ["N", 0.6667, 0.3333, 0.438], ["N", 0.8333, 0.6667, 0.438], ["N", 0.8333, 0.1667, 0.438], ["Ga", 0.0, 0.5, 0.3943], ["Ga", 0.1667, 0.8333, 0.3943], ["Ga", 0.0, 0.0, 0.3943], ["Ga", 0.1667, 0.3333, 0.3943], ["Ga", 0.3333, 0.6667, 0.3943], ["Ga", 0.3333, 0.1667, 0.3943], ["Ga", 0.5, 0.5, 0.3943], ["Ga", 0.6667, 0.8333, 0.3943], ["Ga", 0.5, 0.0, 0.3943], ["Ga", 0.6667, 0.3333, 0.3943], ["Ga", 0.8333, 0.6667, 0.3943], ["Ga", 0.8333, 0.1667, 0.3943], ["N", 0.1667, 0.6667, 0.38], ["N", 0.3333, 1.0, 0.38], ["N", 0.1667, 0.1667, 0.38], ["N", 0.3333, 0.5, 0.38], ["N", 0.5, 0.8333, 0.38], ["N", 0.5, 0.3333, 0.38], ["N", 0.6667, 0.6667, 0.38], ["N", 0.8333, 1.0, 0.38], ["N", 0.6667, 0.1667, 0.38], ["N", 0.8333, 0.5, 0.38], ["N", 0.0, 0.8333, 0.38], ["N", 1.0, 0.3333, 0.38], ["H", 0.3333, 1.0, 0.3573], ["H", 0.1667, 0.1667, 0.3573], ["H", 0.3333, 0.5, 0.3573], ["H", 0.5, 0.8333, 0.3573], ["H", 0.6667, 0.6667, 0.3573], ["H", 0.6667, 0.1667, 0.3573], ["H", 0.8333, 0.5, 0.3573], ["H", 0.0, 0.8333, 0.3573], ["H", 1.0, 0.3333, 0.3573], ["Ga", 0.9991, 0.5002, 0.9994], ["Ga", 0.1697, 0.832, 0.0021], ["Ga", 0.0005, 0.9962, 0.9993], ["Ga", 0.1638, 0.3304, 0.9998], ["Ga", 0.3345, 0.6646, 0.0005], ["Ga", 0.3342, 0.1651, 0.0014], ["Ga", 0.4989, 0.4963, 0.9986], ["Ga", 0.6685, 0.8306, 0.0024], ["Ga", 0.4993, 0.0011, 0.0028], ["Ga", 0.6665, 0.329, 0.9972], ["Ga", 0.833, 0.6652, 0.0029], ["Ga", 0.8222, 0.1519, 0.9972], ["N", 0.1676, 0.6628, 0.0151], ["N", 0.3329, 0.9998, 0.0161], ["N", 0.1657, 0.1657, 0.0148], ["N", 0.3328, 0.4969, 0.0134], ["N", 0.5013, 0.8329, 0.0148], ["N", 0.5033, 0.3335, 0.0135], ["N", 0.6626, 0.6612, 0.0154], ["N", 0.8356, 0.9978, 0.0145], ["N", 0.6677, 0.166, 0.0144], ["N", 0.8303, 0.4952, 0.014], ["N", 0.0025, 0.8323, 0.0149], ["N", 0.9926, 0.326, 0.012], ["Ga", 0.1666, 0.6657, 0.0581], ["Ga", 0.3331, 0.0003, 0.0588], ["Ga", 0.1663, 0.1665, 0.0578], ["Ga", 0.3335, 0.4994, 0.0575], ["Ga", 0.5, 0.8332, 0.0582], ["Ga", 0.5014, 0.334, 0.0572], ["Ga", 0.6655, 0.6654, 0.0584], ["Ga", 0.8345, 0.001, 0.0578], ["Ga", 0.6679, 0.1677, 0.0577], ["Ga", 0.8325, 0.4983, 0.0575], ["Ga", 0.0007, 0.8341, 0.0582], ["Ga", 0.9983, 0.3317, 0.0566], ["N", 0.0, 0.5, 0.0722], ["N", 0.1667, 0.8333, 0.0722], ["N", 0.0, 0.0, 0.0722], ["N", 0.1667, 0.3333, 0.0722], ["N", 0.3333, 0.6667, 0.0722], ["N", 0.3333, 0.1667, 0.0722], ["N", 0.5, 0.5, 0.0722], ["N", 0.6667, 0.8333, 0.0722], ["N", 0.5, 0.0, 0.0722], ["N", 0.6667, 0.3333, 0.0722], ["N", 0.8333, 0.6667, 0.0722], ["N", 0.8333, 0.1667, 0.0722], ["Ga", 0.0, 0.5, 0.1159], ["Ga", 0.1667, 0.8333, 0.1159], ["Ga", 0.0, 0.0, 0.1159], ["Ga", 0.1667, 0.3333, 0.1159], ["Ga", 0.3333, 0.6667, 0.1159], ["Ga", 0.3333, 0.1667, 0.1159], ["Ga", 0.5, 0.5, 0.1159], ["Ga", 0.6667, 0.8333, 0.1159], ["Ga", 0.5, 0.0, 0.1159], ["Ga", 0.6667, 0.3333, 0.1159], ["Ga", 0.8333, 0.6667, 0.1159], ["Ga", 0.8333, 0.1667, 0.1159], ["N", 0.1667, 0.6667, 0.1302], ["N", 0.3333, 1.0, 0.1302], ["N", 0.1667, 0.1667, 0.1302], ["N", 0.3333, 0.5, 0.1302], ["N", 0.5, 0.8333, 0.1302], ["N", 0.5, 0.3333, 0.1302], ["N", 0.6667, 0.6667, 0.1302], ["N", 0.8333, 1.0, 0.1302], ["N", 0.6667, 0.1667, 0.1302], ["N", 0.8333, 0.5, 0.1302], ["N", 0.0, 0.8333, 0.1302], ["N", 1.0, 0.3333, 0.1302], ["Ga", 0.1667, 0.6667, 0.1739], ["Ga", 0.3333, 1.0, 0.1739], ["Ga", 0.1667, 0.1667, 0.1739], ["Ga", 0.3333, 0.5, 0.1739], ["Ga", 0.5, 0.8333, 0.1739], ["Ga", 0.5, 0.3333, 0.1739], ["Ga", 0.6667, 0.6667, 0.1739], ["Ga", 0.8333, 1.0, 0.1739], ["Ga", 0.6667, 0.1667, 0.1739], ["Ga", 0.8333, 0.5, 0.1739], ["Ga", 0.0, 0.8333, 0.1739], ["Ga", 1.0, 0.3333, 0.1739], ["N", 0.0, 0.5, 0.1882], ["N", 0.1667, 0.8333, 0.1882], ["N", 0.0, 0.0, 0.1882], ["N", 0.1667, 0.3333, 0.1882], ["N", 0.3333, 0.6667, 0.1882], ["N", 0.3333, 0.1667, 0.1882], ["N", 0.5, 0.5, 0.1882], ["N", 0.6667, 0.8333, 0.1882], ["N", 0.5, 0.0, 0.1882], ["N", 0.6667, 0.3333, 0.1882], ["N", 0.8333, 0.6667, 0.1882], ["N", 0.8333, 0.1667, 0.1882], ["Ga", 0.0, 0.5, 0.2319], ["Ga", 0.1667, 0.8333, 0.2319], ["Ga", 0.0, 0.0, 0.2319], ["Ga", 0.1667, 0.3333, 0.2319], ["Ga", 0.3333, 0.6667, 0.2319], ["Ga", 0.3333, 0.1667, 0.2319], ["Ga", 0.5, 0.5, 0.2319], ["Ga", 0.6667, 0.8333, 0.2319], ["Ga", 0.5, 0.0, 0.2319], ["Ga", 0.6667, 0.3333, 0.2319], ["Ga", 0.8333, 0.6667, 0.2319], ["Ga", 0.8333, 0.1667, 0.2319], ["N", 0.1667, 0.6667, 0.2461], ["N", 0.3333, 1.0, 0.2461], ["N", 0.1667, 0.1667, 0.2461], ["N", 0.3333, 0.5, 0.2461], ["N", 0.5, 0.8333, 0.2461], ["N", 0.5, 0.3333, 0.2461], ["N", 0.6667, 0.6667, 0.2461], ["N", 0.8333, 1.0, 0.2461], ["N", 0.6667, 0.1667, 0.2461], ["N", 0.8333, 0.5, 0.2461], ["N", 0.0, 0.8333, 0.2461], ["N", 1.0, 0.3333, 0.2461], ["H", 0.3333, 1.0, 0.2689], ["H", 0.1667, 0.1667, 0.2689], ["H", 0.3333, 0.5, 0.2689], ["H", 0.5, 0.8333, 0.2689], ["H", 0.6667, 0.6667, 0.2689], ["H", 0.6667, 0.1667, 0.2689], ["H", 0.8333, 0.5, 0.2689], ["H", 0.0, 0.8333, 0.2689], ["H", 1.0, 0.3333, 0.2689], ["O", 0.9276, 0.9657, 0.7694], ["Ti", 0.1857, 0.187, 0.6854], ["La", 0.2495, 0.0527, 0.8746], ["Ti", 0.5039, 0.3798, 0.6937], ["O", 0.2042, 0.6041, 0.8032], ["La", 0.0023, 0.6981, 0.9271], ["O", 0.3543, 0.686, 0.9592], ["O", 0.1559, 0.8156, 0.669], ["O", 0.3271, 0.1733, 0.961], ["O", 0.3768, 0.6837, 0.8625], ["O", 0.7606, 0.8414, 0.7158], ["O", 0.2551, 0.8374, 0.8539], ["O", 0.9406, 0.5011, 0.8955], ["O", 0.1524, 0.3194, 0.6672], ["Ti", 0.37, 0.0889, 0.7854], ["O", 0.4724, 0.1534, 0.9041], ["O", 0.5638, 0.3362, 0.7266], ["O", 0.3445, 0.3684, 0.7086], ["Ti", 0.9954, 0.685, 0.698], ["Ti", 0.7942, 0.5993, 0.8096], ["O", 0.3646, 0.4715, 0.8089], ["O", 0.8293, 0.9989, 0.9016], ["O", 0.6925, 0.8229, 0.9619], ["O", 0.7414, 0.2174, 0.9034], ["La", 0.7788, 0.1023, 0.8612], ["O", 0.7106, 0.048, 0.8034], ["La", 0.8159, 0.7871, 0.8711], ["La", 0.3658, 0.4841, 0.9053], ["O", 0.0152, 0.3196, 0.8432], ["O", 0.8528, 0.784, 0.8143], ["O", 0.0223, 0.0086, 0.9585], ["O", 0.2587, 0.778, 0.9078], ["La", 0.4554, 0.7633, 0.8102], ["O", 0.5986, 0.443, 0.8067], ["O", 0.1975, 0.8292, 0.9615], ["O", 0.6576, 0.7903, 0.7767], ["Ti", 0.7839, 0.9128, 0.8043], ["Ti", 0.6922, 0.6954, 0.6839], ["O", 0.483, 0.0025, 0.9617], ["O", 0.1615, 0.3197, 0.958], ["O", 0.6583, 0.2966, 0.9562], ["Ti", 0.4252, 0.3648, 0.8281], ["O", 0.9904, 0.4814, 0.6679], ["La", 0.1069, 0.5658, 0.8585], ["La", 0.6647, 0.9956, 0.7024], ["O", 0.7768, 0.1042, 0.956], ["O", 0.8077, 0.1849, 0.6659], ["Ti", 0.3261, 0.8225, 0.6876], ["O", 0.6541, 0.8238, 0.6649], ["La", 0.7744, 0.3817, 0.757], ["Ti", 0.8123, 0.3431, 0.6853], ["Ti", 0.3489, 0.8312, 0.9434], ["O", 0.8679, 0.5078, 0.7119], ["Ti", 0.8195, 0.7938, 0.7492], ["Ti", 0.1274, 0.1091, 0.7629], ["La", 0.4934, 0.4759, 0.7596], ["O", 0.3239, 0.2287, 0.7728], ["Ti", 0.3959, 0.8463, 0.8751], ["O", 0.9709, 0.7773, 0.7285], ["La", 0.9692, 0.3411, 0.9283], ["O", 0.054, 0.0369, 0.666], ["O", 0.4131, 0.1474, 0.824], ["O", 0.3158, 0.5402, 0.7527], ["O", 0.1571, 0.6927, 0.7157], ["O", 0.3713, 0.9155, 0.7896], ["O", 0.1654, 0.457, 0.8966], ["O", 0.9306, 0.5718, 0.7939], ["O", 0.1169, 0.1383, 0.7245], ["O", 0.5145, 0.5148, 0.9563], ["O", 0.7509, 0.6147, 0.7644], ["La", 0.1396, 0.7413, 0.7688], ["O", 0.832, 0.6798, 0.9624], ["O", 0.9997, 0.5129, 0.959], ["O", 0.2199, 0.2108, 0.9063], ["O", 0.815, 0.5812, 0.8493], ["O", 0.5286, 0.9785, 0.8473], ["O", 0.435, 0.8616, 0.7193], ["O", 0.0994, 0.2493, 0.7858], ["O", 0.474, 0.9685, 0.6665], ["O", 0.048, 0.4438, 0.7541], ["O", 0.5643, 0.178, 0.777], ["O", 0.8497, 0.691, 0.6683], ["O", 0.6209, 0.7406, 0.9109], ["Ti", 0.1778, 0.4561, 0.7797], ["Ti", 0.6962, 0.9341, 0.9293], ["O", 0.7088, 0.259, 0.837], ["O", 0.6082, 0.5759, 0.7138], ["O", 0.5364, 0.9352, 0.9127], ["O", 0.7707, 0.2352, 0.719], ["Ti", 0.5915, 0.116, 0.815], ["La", 0.1886, 0.4873, 0.7063], ["La", 0.6941, 0.3946, 0.8813], ["O", 0.3199, 0.6687, 0.6689], ["O", 0.2362, 0.2219, 0.8414], ["O", 0.4845, 0.4261, 0.8649], ["O", 0.6731, 0.8432, 0.8379], ["Ti", 0.0805, 0.217, 0.8272], ["O", 0.9397, 0.0445, 0.8342], ["O", 0.5521, 0.5276, 0.6626], ["O", 0.3522, 0.2095, 0.6677], ["Ti", 0.1765, 0.1657, 0.9449], ["Ti", 0.6762, 0.6562, 0.941], ["Ti", 0.5887, 0.1459, 0.931], ["O", 0.038, 0.8713, 0.8895], ["O", 0.66, 0.3398, 0.6674], ["O", 0.175, 0.9721, 0.772], ["O", 0.749, 0.6019, 0.9091]]}, "definitions": "The barrier for holes is the channel's valence edge less the insulator's, and that for electrons is the insulator's conduction edge less the channel's. By our own rule, the glass's valence edge passes over one filled level for every 20 anions, which in oxides usually puts it 0.2 to 0.7 eV under the highest, and with nitrogen can put it further. Its conduction edge passes over up to as many empty levels that are spread over fewer than ten atoms.", "run_times": ["r²SCAN and HSE06 on the channel's crystal (4 atoms): 11 s on 16 vCPUs (Intel Xeon).", "melt, quench and vibrations of the glass with PET-MAD, 6 runs (98 atoms): 758 to 932 s each on 4 vCPUs (Intel Xeon).", "r²SCAN relaxation of the glass in the DFT code, 6 runs (98 atoms): 260 to 879 s each on 16 vCPUs (AMD EPYC, Intel Xeon).", "levels of the glass in the DFT code, once with HSE06 and twice with dielectric-dependent PBE0, 6 runs (98 atoms): 252 to 942 s each on 16 vCPUs (AMD EPYC, Intel Xeon).", "melt and quench of the insulator on the channel with PET-MAD, 10 runs (275 atoms): 605 to 1,850 s each on 16 vCPUs (AMD EPYC, Intel Xeon).", "r²SCAN relaxation of the stack in the DFT code, 10 runs (365 atoms): 373 to 986 s each on 16 vCPUs (AMD EPYC, Intel Xeon)."]}